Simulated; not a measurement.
{"conductor": "Ta (bcc)", "space_group": "Im-3m (229)", "shape": "a free-standing (110) film", "atoms_in_the_bare_cut's_repeat": "Ta3", "cover_on_the_upper_face": "O", "nominal_thickness_nm_at_r²SCAN's_lattice": 0.7, "series": ["The (110) films of Ta (bcc), with O on the upper face", "Covers on the 0.70 nm (110) film of Ta (bcc)"], "about": "The ballistic conductance counts the channels that are open along the current, with the atoms at rest. It's the most that this perfect periodic structure could pass, with ideal contacts, and isn't a resistivity: a real line conducts far less once it's longer than a mean free path, and roughness can scatter its surface's states most.", "method": "Plane-wave PAW DFT in VASP, in r²SCAN, PBEsol, RPBE and PBEsol+SOC, at 450 eV, with the datasets O and Ta_pv, about 13 Å of vacuum and no dipole correction. The structure is r²SCAN's, and in PBEsol and RPBE it's scaled evenly to that method's own bulk volume, without being relaxed again. PBEsol+SOC adds spin–orbit coupling to PBEsol's converged potential, without further self-consistency. The self-consistent run, which gives the work function, has a Gaussian smearing of 0.06 eV, and k-points that span 60 Å or more. In its fixed potential we took the bands and their slopes at 1116 k-points in r²SCAN, on a mesh that is 3 times as fine near the Fermi level. Our own script then continued each level linearly across its cell of that mesh, found the chemical potential at 300 K, and averaged the number of open channels over the electrons' energies. The bulk's values are calculated likewise, along the same direction. The nominal thickness is that of a layer that holds the conductor's atoms at the bulk's mean volume for an atom. The adsorption energy is over the bare film and half of a molecule of O2, at 0 K and with no zero-point energy, so a negative one binds. 1 fΩ m² is 10⁻¹⁵ Ω m², and one quantum is 77.5 µS.", "structure_found_by": "It's a flat cut through the crystal. It keeps r²SCAN's bulk lattice along its plane, in the shortest repeat. PBEsol relaxed all its atoms, both as cut and from a shaken start with no symmetry. The shaken one ended no lower, to within 4 meV, so r²SCAN then relaxed the other. Longer repeats and other packings weren't searched, so it needn't be the lowest form, and a real film might reconstruct or break up. One O atom in each 2 of those repeats was then set on the upper face at 6 places in turn, and the whole film was shaken and relaxed in PBEsol. Those ended up to 0.00 eV apart, and r²SCAN relaxed the lowest, in any symmetry that it nearly had and that cost it no energy. Other coverages, other orders and starts beneath the face weren't tried. The cover has one atom in every 2 repeats of the bare film, or 6.5 per nm². It's perfectly ordered, so it changes the bands but scatters nothing. Its atoms lie 3.3 Å apart, in rows that are 4.7 Å apart and run at 55° to [1-1-1] and 0° to [001]. r²SCAN's relaxation has 0.1 eV of smearing, and k-points that span 40 Å or more. With those it also tried a start with parallel moments and one with mixed signs. No moment of 0.1 μB stayed that lowers the cell by 3 meV, so the final runs start with no spin.", "tests": "Our sums gave free electrons' exact conductance within 1% in one, two and three dimensions, but they can miscount at a node or a small gap, usually upwards, unless the mesh there is very fine. Several metals' bulk conductances are within about 1% of those that a second code, our DFT code, gave by another method, and CoSi's and CuAl2's within 3%. A finer mesh moved most tested bulks' by at most about 1%. In seven films, of Cu, Ru, Mo, NiAl, MoP, CoSi and NbAs, a cutoff of 600 eV, 5 Å more vacuum, denser k-points or a finer mesh for the bands moved r²SCAN's conductance by at most 1.1%, its excess energy by 0.4% and its work function by 0.03 eV (0.7%). ", "lab_check": "The conductance hasn't been checked against measurements. The work functions missed our check, on 24 clean faces of ten elements, in films of 1.5 nm or more, against Derry, Kern and Worth's recommended values (as arXiv:1902.07811 quotes them). On average r²SCAN's were 0.28 eV (5.9%) off, PBEsol's 0.20 eV (4.2%) and RPBE's 0.41 eV (8.7%), mostly too low, where our mark was 5%. Their changes between faces were 38 to 43% off, against a mark of 35%, though about 89% had the right sign.", "results": {"r²SCAN": {"ballistic_conductance_along": {"[1-1-1]": {"in_quanta_of_2e2_over_h_per_nm_of_width": 8.05, "per_area_of_the_cross_section_per_fOhm_m2": 0.889, "the_bulk's_per_fOhm_m2": 1.71, "over_the_bulk's": 0.521, "over_the_bare_film's": 0.623, "quanta_with_the_chemical_potential_shifted_by_eV": {"-0.2": 7.86, "-0.1": 7.85, "+0.1": 8.36, "+0.2": 8.48}, "conductivity_over_the_bulk's_if_all_states_had_one_lifetime": 0.302}, "[001]": {"in_quanta_of_2e2_over_h_per_nm_of_width": 9.61, "per_area_of_the_cross_section_per_fOhm_m2": 1.06, "the_bulk's_per_fOhm_m2": 1.76, "over_the_bulk's": 0.602, "over_the_bare_film's": 0.578, "quanta_with_the_chemical_potential_shifted_by_eV": {"-0.2": 9.47, "-0.1": 9.35, "+0.1": 9.98, "+0.2": 9.86}, "conductivity_over_the_bulk's_if_all_states_had_one_lifetime": 0.457}}, "density_of_states_at_the_chemical_potential_per_eV_and_atom_of_the_conductor": 1.1, "the_bulk's_density_of_states": 1.22, "mean_of_the_two_faces'_work_functions_eV": 4.81, "adsorption_energy_eV_per_atom": -5.12}, "PBEsol": {"lengths_scaled_by": 0.992, "ballistic_conductance_along": {"[1-1-1]": {"in_quanta_of_2e2_over_h_per_nm_of_width": 8.18, "per_area_of_the_cross_section_per_fOhm_m2": 0.91, "the_bulk's_per_fOhm_m2": 1.8, "over_the_bulk's": 0.506, "over_the_bare_film's": 0.624, "quanta_with_the_chemical_potential_shifted_by_eV": {"-0.2": 7.74, "-0.1": 8.22, "+0.1": 8.14, "+0.2": 8.51}, "conductivity_over_the_bulk's_if_all_states_had_one_lifetime": 0.27}, "[001]": {"in_quanta_of_2e2_over_h_per_nm_of_width": 9.79, "per_area_of_the_cross_section_per_fOhm_m2": 1.09, "the_bulk's_per_fOhm_m2": 1.85, "over_the_bulk's": 0.589, "over_the_bare_film's": 0.573, "quanta_with_the_chemical_potential_shifted_by_eV": {"-0.2": 9.7, "-0.1": 9.57, "+0.1": 9.87, "+0.2": 10.0}, "conductivity_over_the_bulk's_if_all_states_had_one_lifetime": 0.41}}, "density_of_states_at_the_chemical_potential_per_eV_and_atom_of_the_conductor": 1.26, "the_bulk's_density_of_states": 1.26, "mean_of_the_two_faces'_work_functions_eV": 4.84, "adsorption_energy_eV_per_atom": -4.91}, "RPBE": {"lengths_scaled_by": 1.0092, "ballistic_conductance_along": {"[1-1-1]": {"in_quanta_of_2e2_over_h_per_nm_of_width": 8.01, "per_area_of_the_cross_section_per_fOhm_m2": 0.876, "the_bulk's_per_fOhm_m2": 1.69, "over_the_bulk's": 0.518, "over_the_bare_film's": 0.618, "quanta_with_the_chemical_potential_shifted_by_eV": {"-0.2": 7.79, "-0.1": 7.93, "+0.1": 8.17, "+0.2": 8.46}, "conductivity_over_the_bulk's_if_all_states_had_one_lifetime": 0.293}, "[001]": {"in_quanta_of_2e2_over_h_per_nm_of_width": 9.5, "per_area_of_the_cross_section_per_fOhm_m2": 1.04, "the_bulk's_per_fOhm_m2": 1.74, "over_the_bulk's": 0.597, "over_the_bare_film's": 0.567, "quanta_with_the_chemical_potential_shifted_by_eV": {"-0.2": 9.52, "-0.1": 9.23, "+0.1": 9.79, "+0.2": 9.79}, "conductivity_over_the_bulk's_if_all_states_had_one_lifetime": 0.441}}, "density_of_states_at_the_chemical_potential_per_eV_and_atom_of_the_conductor": 1.25, "the_bulk's_density_of_states": 1.33, "mean_of_the_two_faces'_work_functions_eV": 4.62, "adsorption_energy_eV_per_atom": -4.52}, "PBEsol+SOC": {"lengths_scaled_by": 0.992, "ballistic_conductance_along": {"[1-1-1]": {"in_quanta_of_2e2_over_h_per_nm_of_width": 8.05, "per_area_of_the_cross_section_per_fOhm_m2": 0.896, "the_bulk's_per_fOhm_m2": 1.81, "over_the_bulk's": 0.494, "over_the_bare_film's": 0.64, "quanta_with_the_chemical_potential_shifted_by_eV": {"-0.2": 7.61, "-0.1": 7.84, "+0.1": 7.89, "+0.2": 8.28}, "conductivity_over_the_bulk's_if_all_states_had_one_lifetime": 0.257}, "[001]": {"in_quanta_of_2e2_over_h_per_nm_of_width": 9.64, "per_area_of_the_cross_section_per_fOhm_m2": 1.07, "the_bulk's_per_fOhm_m2": 1.86, "over_the_bulk's": 0.575, "over_the_bare_film's": 0.594, "quanta_with_the_chemical_potential_shifted_by_eV": {"-0.2": 9.74, "-0.1": 9.5, "+0.1": 9.65, "+0.2": 9.91}, "conductivity_over_the_bulk's_if_all_states_had_one_lifetime": 0.396}}, "density_of_states_at_the_chemical_potential_per_eV_and_atom_of_the_conductor": 1.31, "the_bulk's_density_of_states": 1.3}}, "agreement_on_the_conductance_per_area": {"[1-1-1]": {"range_across_methods_as_percent_of_their_mean": 4, "it_is": "below the bulk's in every method"}, "[001]": {"range_across_methods_as_percent_of_their_mean": 5, "it_is": "below the bulk's in every method"}}, "inside_the_film": {"about": "In r²SCAN. The shares of the conductance along [1-1-1] weigh each state by its projections on the atoms' spheres, which favour d orbitals.", "layers": 3, "spacings_of_the_top_layers_in_the_bulk_and_here_A": [[2.34, 2.315], [2.34, 2.234]], "the_cover": {"atoms_per_nm2": 6.5, "height_over_the_conductor's_highest_atom_A": 1.08, "bonds_within_1.25_times_its_shortest_A": {"Ta": [2.01, 2.12, 2.12]}, "percent_of_the_conductance": 2.4}, "percent_of_the_conductance_by_layer_from_the_top": [["Ta2", 33.6], ["Ta2", 25.2], ["Ta2", 38.9]]}, "structure_in_r²SCAN": {"repeat_A": [[1.9103, 2.7016, 0.0], [-3.8206, 2.7016, 0.0]], "currents'_directions": {"[1-1-1]": [1.0, 0.0, 0.0], "[001]": [0.577, 0.816, 0.0]}, "atoms_A": [["Ta", 0.039, -0.065, 7.565], ["Ta", 0.968, 1.305, 9.816], ["Ta", -0.084, 0.023, 12.219], ["Ta", -0.926, 2.644, 7.563], ["Ta", 0.001, 4.015, 9.781], ["Ta", -1.008, 2.702, 12.009], ["O", 0.25, 1.812, 13.3]]}, "run_times": ["r²SCAN relaxation of a bulk crystal, in VASP, 2 runs (1 atoms): 11 to 31 s each on 16 vCPUs (AMD EPYC, Intel Xeon).", "r²SCAN bands of a bulk crystal, in VASP (1 atoms): 319 s on 16 vCPUs (Intel Xeon).", "PBEsol relaxation of a bulk crystal, in VASP, 2 runs (1 atoms): 5 to 12 s each on 16 vCPUs (AMD EPYC, Intel Xeon).", "PBEsol bands of a bulk crystal, in VASP (1 atoms): 77 s on 16 vCPUs (AMD EPYC).", "RPBE relaxation of a bulk crystal, in VASP, 2 runs (1 atoms): 8 to 14 s each on 16 vCPUs (AMD EPYC).", "RPBE bands of a bulk crystal, in VASP (1 atoms): 88 s on 16 vCPUs (AMD EPYC).", "PBEsol bands with spin–orbit coupling of a bulk crystal, in VASP (1 atoms): 309 s on 16 vCPUs (Intel Xeon).", "PBEsol relaxation of a film, in VASP, 9 runs (3 to 7 atoms): 52 to 861 s each on 16 vCPUs (AMD EPYC, Intel Xeon).", "r²SCAN relaxation of a film, in VASP, 2 runs (3 to 7 atoms): 133 to 823 s each on 16 vCPUs (AMD EPYC, Intel Xeon).", "r²SCAN single point of a film, in VASP, 5 runs (3 to 7 atoms): 163 to 615 s each on 16 vCPUs (AMD EPYC).", "r²SCAN bands of a film, in VASP, 2 runs (3 to 7 atoms): 1,865 to 4,288 s each on 16 vCPUs (AMD EPYC, Intel Xeon).", "r²SCAN single point of a bulk crystal, in VASP (1 atoms): 79 s on 16 vCPUs (AMD EPYC).", "PBEsol bands of a film, in VASP, 2 runs (3 to 7 atoms): 919 to 1,899 s each on 16 vCPUs (AMD EPYC).", "PBEsol single point of a bulk crystal, in VASP (1 atoms): 53 s on 16 vCPUs (AMD EPYC).", "RPBE bands of a film, in VASP, 2 runs (3 to 7 atoms): 1,016 to 1,609 s each on 16 vCPUs (AMD EPYC, Intel Xeon).", "RPBE single point of a bulk crystal, in VASP (1 atoms): 39 s on 16 vCPUs (AMD EPYC).", "PBEsol bands with spin–orbit coupling of a film, in VASP, 2 runs (3 to 7 atoms): 6,394 to 10,948 s each on 16 vCPUs (AMD EPYC).", "PBEsol relaxation of a film, in VASP, which ended unfinished (7 atoms): 1,627 s on 16 vCPUs (AMD EPYC).", "r²SCAN relaxation of a molecule, in VASP, 2 runs (2 atoms): 24 to 63 s each on 16 vCPUs (AMD EPYC).", "r²SCAN single point of a molecule, in VASP (2 atoms): 34 s on 16 vCPUs (AMD EPYC).", "PBEsol single point of a film, in VASP (3 atoms): 46 s on 16 vCPUs (AMD EPYC).", "PBEsol relaxation of a molecule, in VASP, 2 runs (2 atoms): 14 to 30 s each on 16 vCPUs (AMD EPYC).", "PBEsol single point of a molecule, in VASP (2 atoms): 14 s on 16 vCPUs (AMD EPYC).", "RPBE single point of a film, in VASP (3 atoms): 57 s on 16 vCPUs (AMD EPYC).", "RPBE relaxation of a molecule, in VASP, 2 runs (2 atoms): 17 to 28 s each on 16 vCPUs (AMD EPYC).", "RPBE single point of a molecule, in VASP (2 atoms): 13 s on 16 vCPUs (AMD EPYC)."]}